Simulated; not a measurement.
{"formula": "Ta2Nb5", "space_group": "R-3m", "property": "Bader charges", "method": {"name": "r²SCAN, with Bader's analysis of the density", "program": "our DFT code", "known_error": "In our tests on over 100 crystals, our DFT code's and VASP's mean charges of an element differed by 0.01 e in the median, and by about 0.3 e at most, in perchlorates, where our DFT code's match a calculation with all the electrons."}, "notes": ["Sites are numbered by element in the order of the structure's list, and are given only where an element's atoms differ by 0.05 e or more.", "A Bader charge is not an oxidation state: in a salt it's usually smaller, and in an alloy it also counts how the atoms share the space.", "Our own script averages the atoms' charges, and gives any maximum of the density on a bond between two like atoms of a non-metal or metalloid to those atoms.", "Electrons between the atoms, as in an electride, count as an atom's unless the density has a maximum there.", "The values leave out spin–orbit coupling."], "values": {"mean_charges_e": {"Ta": -0.15, "Nb": 0.06}, "charges_of_unlike_sites_e": {"Nb1": -0.01, "Nb2": 0.06, "Nb3": 0.1}, "mean_basin_volumes_Å3": {"Ta": 18.9, "Nb": 17.7}}, "structure": {"cell": {"a": 4.668, "c": 20.055}, "sites": [["Ta", "6c", 0, 0, 0.1426], ["Nb", "3a", 0, 0, 0], ["Nb", "6c", 0, 0, 0.2848], ["Nb", "6c", 0, 0, 0.4292]], "relaxed_in": "r²SCAN", "starting_structure": "a calculated one from the Alexandria database"}, "ground_state": {"method": "r²SCAN", "program": "our DFT code", "energy_above_hull_meV_per_atom": 4, "magnetic_order": "none"}, "run_times": {"this_property": ["Our DFT code, r²SCAN single point with Bader charges (7 atoms, 864 k-points): 30 s on 4 vCPUs (AMD EPYC)."]}}